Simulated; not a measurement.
{"series": "Ta on Mg's site in different crystals", "what_changes": "the host, in order of its band gap", "about": "These values are gathered from the members' own records, and the series may have further members that aren't given here. A pair of members is compared in the methods that have both. The methods disagree on it if two put it in opposite orders, each by more than any stated margin, and it's otherwise too close to tell if one is within that margin. Signs are counted likewise. A percentage is null where the mean size is within the margin. Agreement between methods doesn't show that they're right.", "quantities": [{"quantity": "the donor level, at which it stops being positive, in eV below the conduction-band bottom", "methods_and_checks": ["Each member is one guest atom in a supercell at one k-point, corrected for the cell's size, and usually by a larger cell in r²SCAN, which in narrow gaps has four. With VASP its structures were searched for in PBEsol and relaxed in r²SCAN, with rVV10 where that is named. The hybrids HSE06 and DD-RSH-CAM, in our DFT code, start mainly from those and from each other's, and r²SCAN's levels are set against HSE06's band edges, so the three aren't independent. Spin–orbit coupling is left out. Where an element has several sites, members may be on different ones. A value that isn't settled is left out, and the members' own records have further doubts. On 104 measured levels r²SCAN was 14% of the gap off on average, which passed our mark. It missed on 3d metals on a site and in Ge. On 105 measured levels HSE06 was 13% of the gap off on average, which passed our mark. It missed on 3d metals on a site, on interstitials and in Ge. On 98 measured levels DD-RSH-CAM was 16% of the gap off on average, which passed our mark. It missed on 3d metals on a site, on interstitials, in Ge, on single acceptors, on interstitial hydrogen and on 3d metals. The tests of the method as it's run here weren't blind: the calculation, and our rules for which values count, were refined after results on those cases had been seen, though nothing was fitted to them. In earlier blind tests against measurement, all three passed our mark on hydrogen and missed it on single donors, and r²SCAN passed it on 3d metals and missed it on single acceptors. A level in the gap is never negative, so the tally of signs says nothing here."], "members": [{"member": "MgZn7Se8 (F-43m)", "note": "It isn't settled in r²SCAN and HSE06.", "DD-RSH-CAM": 0.24}, {"member": "MgZn3Se4 (P-43m)", "note": "It isn't settled in r²SCAN and HSE06.", "DD-RSH-CAM": 0.34}, {"member": "Mg3CdTe4 (P-43m)", "r²SCAN+rVV10": 0.51, "HSE06": 0.59, "DD-RSH-CAM": 0.91}, {"member": "MgZnSe2 (P-4m2)", "r²SCAN+rVV10": 0.16, "HSE06": 0.15, "DD-RSH-CAM": 0.52}, {"member": "MgZnO2 (Pmc2_1)", "note": "None is counted, though there may be one, in r²SCAN. It isn't settled in HSE06 and DD-RSH-CAM."}, {"member": "MgAl2O4 (Fd-3m)", "r²SCAN": 1.02, "HSE06": 1.13, "DD-RSH-CAM": 1.69}, {"member": "MgF2 (P4_2/mnm)", "r²SCAN": 2.25, "HSE06": 2.12, "DD-RSH-CAM": 3.7}], "agreement": {"margin": 0.05, "all methods": {"on_each_member's_sign": {"agree": 4, "disagree": 0}, "on_each_pair's_order": {"agree": 6, "disagree": 0}}, "HSE06 against DD-RSH-CAM": {"on_each_member's_sign": {"agree": 4, "disagree": 0}, "on_each_pair's_order": {"agree": 6, "disagree": 0}, "mean_difference": -0.708, "mean_absolute_difference_as_percent_of_the_mean_size": 41.5, "mean_absolute_difference_in_changes_between_members_as_percent_of_their_mean_size": 38.5}, "r²SCAN+rVV10 against DD-RSH-CAM": {"on_each_member's_sign": {"agree": 2, "disagree": 0}, "on_each_pair's_order": {"agree": 1, "disagree": 0}, "mean_difference": -0.38, "mean_absolute_difference_as_percent_of_the_mean_size": 53.1, "mean_absolute_difference_in_changes_between_members_as_percent_of_their_mean_size": 10.3}, "r²SCAN against DD-RSH-CAM": {"on_each_member's_sign": {"agree": 2, "disagree": 0}, "on_each_pair's_order": {"agree": 1, "disagree": 0}, "mean_difference": -1.06, "mean_absolute_difference_as_percent_of_the_mean_size": 39.3, "mean_absolute_difference_in_changes_between_members_as_percent_of_their_mean_size": 38.8}}}, {"quantity": "the acceptor level, at which it turns negative, in eV above the valence-band top", "methods_and_checks": ["Each member is one guest atom in a supercell at one k-point, corrected for the cell's size, and usually by a larger cell in r²SCAN, which in narrow gaps has four. With VASP its structures were searched for in PBEsol and relaxed in r²SCAN, with rVV10 where that is named. The hybrids HSE06 and DD-RSH-CAM, in our DFT code, start mainly from those and from each other's, and r²SCAN's levels are set against HSE06's band edges, so the three aren't independent. Spin–orbit coupling is left out. Where an element has several sites, members may be on different ones. A value that isn't settled is left out, and the members' own records have further doubts. On 104 measured levels r²SCAN was 14% of the gap off on average, which passed our mark. It missed on 3d metals on a site and in Ge. On 105 measured levels HSE06 was 13% of the gap off on average, which passed our mark. It missed on 3d metals on a site, on interstitials and in Ge. On 98 measured levels DD-RSH-CAM was 16% of the gap off on average, which passed our mark. It missed on 3d metals on a site, on interstitials, in Ge, on single acceptors, on interstitial hydrogen and on 3d metals. The tests of the method as it's run here weren't blind: the calculation, and our rules for which values count, were refined after results on those cases had been seen, though nothing was fitted to them. In earlier blind tests against measurement, all three passed our mark on hydrogen and missed it on single donors, and r²SCAN passed it on 3d metals and missed it on single acceptors. A level in the gap is never negative, so the tally of signs says nothing here."], "members": [{"member": "MgZn7Se8 (F-43m)", "note": "None was found in DD-RSH-CAM. None is counted, though there may be one, in r²SCAN and HSE06."}, {"member": "MgZn3Se4 (P-43m)", "note": "None was found in DD-RSH-CAM. None is counted, though there may be one, in r²SCAN and HSE06."}, {"member": "Mg3CdTe4 (P-43m)", "r²SCAN+rVV10": 2.57, "HSE06": 2.66, "DD-RSH-CAM": 3.17}, {"member": "MgZnSe2 (P-4m2)", "note": "None was found in HSE06.", "r²SCAN+rVV10": 2.92, "DD-RSH-CAM": 3.73}, {"member": "MgZnO2 (Pmc2_1)", "note": "None is counted, though there may be one, in r²SCAN. It isn't settled in HSE06 and DD-RSH-CAM."}, {"member": "MgAl2O4 (Fd-3m)", "r²SCAN": 6.81, "HSE06": 6.78, "DD-RSH-CAM": 8.46}, {"member": "MgF2 (P4_2/mnm)", "note": "None was found in r²SCAN and HSE06.", "DD-RSH-CAM": 13.7}], "agreement": {"margin": 0.05, "all methods": {"on_each_member's_sign": {"agree": 3, "disagree": 0}, "on_each_pair's_order": {"agree": 2, "disagree": 0}}, "r²SCAN+rVV10 against DD-RSH-CAM": {"on_each_member's_sign": {"agree": 2, "disagree": 0}, "on_each_pair's_order": {"agree": 1, "disagree": 0}, "mean_difference": -0.705, "mean_absolute_difference_as_percent_of_the_mean_size": 20.4, "mean_absolute_difference_in_changes_between_members_as_percent_of_their_mean_size": 37.5}, "HSE06 against DD-RSH-CAM": {"on_each_member's_sign": {"agree": 2, "disagree": 0}, "on_each_pair's_order": {"agree": 1, "disagree": 0}, "mean_difference": -1.1, "mean_absolute_difference_as_percent_of_the_mean_size": 18.8, "mean_absolute_difference_in_changes_between_members_as_percent_of_their_mean_size": 22.1}}}, {"quantity": "formation energy from the elements at 0 K, with the Fermi level in mid-gap, in eV", "methods_and_checks": ["The guest comes from its element at 0 K, and any atom that it replaces returns to its own, so no compound limits their chemical potentials. The Fermi level is in the middle of HSE06's gap, and each method has its own lowest charge there. The elements have r²SCAN's structures and magnetic orders in each method, but for weak moments and moves worth under 0.05 eV, and any change that r²SCAN found in a larger supercell is added in each. Unless it's noted otherwise, the r²SCAN and rev-vdW-DF2 values are VASP's, shifted by our DFT code's difference from it on single points in r²SCAN. The HSE06 value comes from the same code and supercells as its levels, with no dispersion forces. The rev-vdW-DF2 value comes from single points in VASP on r²SCAN's structures and spins, at each charge within 0.5 eV of the lowest in r²SCAN. HSE06's and rev-vdW-DF2's formation energies haven't been checked against measurements."], "members": [{"member": "MgZn7Se8 (F-43m)", "r²SCAN": 3.25, "rev-vdW-DF2": 3.57}, {"member": "MgZn3Se4 (P-43m)", "r²SCAN": 3.24, "rev-vdW-DF2": 3.56}, {"member": "Mg3CdTe4 (P-43m)", "note": "HSE06's value rests on elemental Ta, and a hybrid is poorly suited to a metal with partly filled d bands.", "r²SCAN+rVV10": 3.71, "HSE06": 3.53, "rev-vdW-DF2": 3.98}, {"member": "MgZnSe2 (P-4m2)", "note": "The charge in mid-gap is +1 in r²SCAN+rVV10, +1 in HSE06, +2 in rev-vdW-DF2. HSE06's value rests on elemental Ta, and a hybrid is poorly suited to a metal with partly filled d bands.", "r²SCAN+rVV10": 3.38, "HSE06": 3.16, "rev-vdW-DF2": 3.58}, {"member": "MgZnO2 (Pmc2_1)", "note": "HSE06's value rests on elemental Ta, and a hybrid is poorly suited to a metal with partly filled d bands. The shift of VASP's values is 0.34 eV downwards.", "r²SCAN": -0.61, "HSE06": -0.67, "rev-vdW-DF2": -0.38}, {"member": "MgAl2O4 (Fd-3m)", "note": "HSE06's value rests on elemental Ta, and a hybrid is poorly suited to a metal with partly filled d bands. The shift of VASP's values is 0.29 eV downwards.", "r²SCAN": 3.34, "HSE06": 3.41, "rev-vdW-DF2": 3.54}, {"member": "MgF2 (P4_2/mnm)", "note": "HSE06's value rests on elemental Ta, and a hybrid is poorly suited to a metal with partly filled d bands. The shift of VASP's values is 0.29 eV downwards.", "r²SCAN": 3.99, "HSE06": 3.84, "rev-vdW-DF2": 4.29}], "agreement": {"margin": 0.1, "all methods": {"on_each_member's_sign": {"agree": 7, "disagree": 0}, "on_each_pair's_order": {"agree": 13, "disagree": 0, "too_close_to_tell": 4}}, "r²SCAN against rev-vdW-DF2": {"on_each_member's_sign": {"agree": 5, "disagree": 0}, "on_each_pair's_order": {"agree": 7, "disagree": 0, "too_close_to_tell": 3}, "mean_difference": -0.274, "mean_absolute_difference_as_percent_of_the_mean_size": 8.9, "mean_absolute_difference_in_changes_between_members_as_percent_of_their_mean_size": 3.5}, "HSE06 against rev-vdW-DF2": {"on_each_member's_sign": {"agree": 5, "disagree": 0}, "on_each_pair's_order": {"agree": 9, "disagree": 0, "too_close_to_tell": 1}, "mean_difference": -0.348, "mean_absolute_difference_as_percent_of_the_mean_size": 11.0, "mean_absolute_difference_in_changes_between_members_as_percent_of_their_mean_size": 8.2}, "r²SCAN+rVV10 against rev-vdW-DF2": {"on_each_member's_sign": {"agree": 2, "disagree": 0}, "on_each_pair's_order": {"agree": 1, "disagree": 0}, "mean_difference": -0.235, "mean_absolute_difference_as_percent_of_the_mean_size": 6.2, "mean_absolute_difference_in_changes_between_members_as_percent_of_their_mean_size": 17.5}}}]}